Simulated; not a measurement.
{"formula": "La2ScPt4Ga3", "space_group": "P-4m2", "property": "relaxed structure and formation energy", "method": {"name": "r²SCAN", "program": "our DFT code", "known_error": "On alloys and other crystals with few anions or none in our tests, it missed measured formation enthalpies by 0.05 eV per atom and volumes by 1.5% on average. Its competing phases and elements may have used any of our builds. Put on one zero, their energies agreed within 0.13 meV per atom in nine of ten, but about one magnetic run in fifty ended in another state."}, "notes": ["A learned potential took the relaxation's first steps, and DFT finished it. No distortion of lower symmetry was looked for, except any that an order of spins or orbitals brings, so the crystal may be unstable against one.", "The values with spin–orbit coupling rest on a further run, with no atom moved. All the others leave it out. In our tests on six compounds, our DFT code and VASP differed by 0.01 eV per atom on average in the coupling's effect on the formation energy.", "The hull is built from a list of measured and predicted phases of these elements, in the same method. Most of those were relaxed by a learned potential and then loosely by DFT, which in a few left the potential's cell as it was.", "In our tests the cohesive energies of 22 transition metals missed by 0.4 eV per atom on average, and a compound carries its elements' errors in proportion.", "The states at the Fermi level are averaged over about 0.1 eV.", "A label such as Pt1 counts that element's sites, in the structure's order.", "The formation energy is relative to double hcp La, hcp Sc (ferromagnetic in r²SCAN, unlike the real metal; the moments lower that metal by about 40 meV per Sc atom), fcc Pt and α-Ga.", "Our list of phases has no other structure of this formula, so none was compared."], "values": {"formation_energy_eV_per_atom": -1.108, "energy_above_hull_meV_per_atom": 40, "cohesive_energy_eV_per_atom": 5.42, "band_gap_eV": 0.0, "states_at_fermi_level_per_eV_per_atom": 0.61, "unenhanced_sommerfeld_coefficient_mJ_per_K2_per_mol_of_atoms": 1.44, "density_g_per_cm3": 10.86, "volume_Å3_per_atom": 20.06, "magnetic_order": "none", "formation_energy_with_spin_orbit_eV_per_atom": -1.095, "band_gap_with_spin_orbit_eV": 0.0, "states_at_fermi_level_with_spin_orbit_per_eV_per_atom": 0.58, "dimensions_of_bonding": 3, "is_polar": false, "nearest_neighbours_Å": {"Pt–Ga": 2.54, "Sc–Pt": 2.69, "La–Pt": 3.25}, "neighbours": {"La": "8 Pt (4 at 3.25 and 4 at 3.41 Å), 6 Ga (4 at 3.25 and 2 at 3.61 Å) and 2 Sc at 3.61 Å", "Sc": "4 Pt at 2.69 Å, 4 Ga at 2.99 Å and 4 La at 3.61 Å [distorted cuboctahedron]", "Pt1 and Pt2": "4 Ga at 2.54 Å, 4 Pt at 2.99 Å and 4 La at 3.41 Å [distorted cuboctahedron]", "Pt3": "3 Ga (1 at 2.54 and 2 at 2.69 Å), 2 Sc at 2.69 Å and 4 La at 3.25 Å", "Ga1": "4 Pt at 2.69 Å, 4 Sc at 2.99 Å and 4 La at 3.61 Å [distorted cuboctahedron]", "Ga2": "5 Pt at 2.54 Å and 4 La at 3.25 Å"}, "lowest_mixture_of_other_formulas": [{"formula": "La3Pt4Ga4", "space_group": "Immm", "share_of_atoms": 0.55, "formation_energy_eV_per_atom": -1.119, "structure_is_by_analogy": true}, {"formula": "LaPt2Ga2", "space_group": "P4/nmm", "share_of_atoms": 0.25, "formation_energy_eV_per_atom": -1.074, "structure_is_by_analogy": true}, {"formula": "ScPt", "space_group": "Cmcm", "share_of_atoms": 0.2, "formation_energy_eV_per_atom": -1.32, "structure_is_from": "OQMD"}], "energy_above_that_mixture_meV_per_atom": 40}, "structure": {"cell": {"a": 4.233, "c": 11.194}, "sites": [["La", "2g", 0, 0.5, 0.2611], ["Sc", "1a", 0, 0, 0], ["Pt", "1c", 0.5, 0.5, 0.5], ["Pt", "1d", 0, 0, 0.5], ["Pt", "2g", 0, 0.5, 0.8522], ["Ga", "1b", 0.5, 0.5, 0], ["Ga", "2g", 0, 0.5, 0.6254]], "relaxed_in": "r²SCAN", "before_relaxation": {"source": "a calculated one from the Alexandria database", "space_group": "P-4m2", "cell": {"a": 4.251, "c": 11.288}, "sites": [["La", "2g", 0, 0.5, 0.2613], ["Sc", "1a", 0, 0, 0], ["Pt", "1c", 0.5, 0.5, 0.5], ["Pt", "1d", 0, 0, 0.5], ["Pt", "2g", 0, 0.5, 0.8519], ["Ga", "1b", 0.5, 0.5, 0], ["Ga", "2g", 0, 0.5, 0.6262]]}}, "notes_on_the_results": {"notes": ["The ScPt in the mixture lies 15 meV per atom below a measured form, which is in space group Pm-3m (COD 1523662).", "Weak moments appear on a coarse mesh of k-points, but not on the finest."]}, "run_times": {"relaxation_and_ground_state": ["The learned potential PET-MAD, first guess at the structure, which DFT may not use (10 atoms): 9 s on 4 vCPUs (AMD EPYC).", "Our DFT code, r²SCAN single point, 9 runs (10 atoms): from 11 s (192 k-points, light settings) to 34 s (256 k-points, spin-polarised, light settings) on 4 vCPUs (AMD EPYC), summing to 3.6 min.", "Our DFT code, r²SCAN single point, 5 runs (spin-polarised): from 22 s (10 atoms, 432 k-points) to 43 s (20 atoms, 128 k-points, light settings) on 16 vCPUs (AMD EPYC), summing to 2.3 min.", "Our DFT code, r²SCAN relaxation, 3 runs (10 atoms): from 22 s (432 k-points, 5 steps) to 42 s (196 k-points, spin-polarised, 6 steps) on 16 vCPUs (AMD EPYC), summing to 1.7 min.", "Our DFT code, r²SCAN single point with band energies (10 atoms, 256 k-points, bands at 121 k-points): 17 s on 16 vCPUs (AMD EPYC).", "Our DFT code, r²SCAN single point with density of states (10 atoms, 147 k-points, 1,176-point k-mesh for the density of states): 14 s on 16 vCPUs (AMD EPYC).", "Our DFT code, r²SCAN+SOC single point with density of states (10 atoms, 147 k-points, 1,176-point k-mesh for the density of states): 36 s on 16 vCPUs (AMD EPYC).", "Together these used 96 vCPU-minutes."]}}